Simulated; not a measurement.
{"fragment": "cyclo[CCHCHCHCH]", "formula": "C5H4", "covered_by": "Si*, 14 in the cell, or 14.4 a nm²", "face": "CsCl-type RuSi(110)", "about": "Part of a network of reactions for the thermal atomic layer deposition of RuSi on itself. The slab was cut from the crystal at rev-vdW-DF2's lattice (a = 2.931 Å), and is 6.3 Å thick, with its lowest 50% of atoms held and Ru and Si outermost. In rev-vdW-DF2 it had the lowest surface energy of 8 endings of 5 low-index faces that aren't polar, each in its smallest cell, at chemical potentials midway between those of the film's equilibria with its two neighbouring solids. In rev-vdW-DF2's tests of this slab with Cl, CO and an adatom, a finer k-mesh than the energies' moved an energy of adsorption by up to 0.03 eV (1.5%), a wider cell (where the site was the same) by 0.02 eV (1.1%), and more held layers by 0.04 eV (2.2%), where the percentages are of those energies' mean size. The film is taken to be this form of the crystal, though it may grow in another, or be amorphous.", "method": "Plane-wave PAW DFT in our DFT code. rev-vdW-DF2 made the structures and vibrations, from starts that learned potentials proposed, and r²SCAN+rVV10, optB88-vdW and RPBE are single points on those structures. optB88-vdW is close kin to rev-vdW-DF2, so their agreement shows little. RPBE has no dispersion, so it binds large fragments too weakly, to the slab and to each other. A star marks what is adsorbed. Energies are electronic, with no zero-point energy unless they say so. PET-MAD ran with D3 dispersion. The slab is Ru32Si32, with its lowest 32 atoms held, in a cell of 0.97 nm² by 25 Å, with a dipole correction. Its k-mesh is 2×2 shifted for structures and 3×3 for energies, which are extrapolated from a Gaussian smearing of 0.2 eV. Each energy had a search for lower electronic states. rev-vdW-DF2's also tested for a magnet, and the other methods have spin only where it found one. In a bond or a structure the slab's atoms are marked (s) and the layer's (l), and z is from the slab's highest atom under the layer alone. Atoms count as bonded within 1.22 times the sum of their covalent radii plus 0.1 Å, and hollows of different stacking aren't told apart. Wavenumbers are with the slab held still, so by the reduced mass the stretch of a bond to one of its atoms is too low, by up to about half where that atom is much the lighter. The layer is held still too, so the stretch of a heavy atom's bond to one of its light atoms can be several times too low. The layer serves as the surface. Its atoms stay near their places in the lowest arrangement found in which all touch the slab, and none of the slab's moves by over about 1.8 Å. Each energy is taken against that layer alone. Whatever the equation names is added to the whole layer. Whether such a layer would form, or last at a process's temperature, isn't tested here.", "the_layer_alone_in_rev-vdW-DF2": {"copies_by_their_bonds": {"Si to 1 Ru and 1 Si": 10, "Si to 2 Ru and 1 Si": 4}, "contacts_of_bonding_length_between_copies": {"Si–Si": 22}}, "known_errors": ["Against 9 binding energies of H, O and small molecules on Ru, Rh and Ir, derived from measurements, the mean absolute error was 0.33 eV (29% of the mean size) in rev-vdW-DF2, 0.49 (43%) in r²SCAN+rVV10, 0.33 (29%) in optB88-vdW and 0.29 (25%) in RPBE. In rev-vdW-DF2, all of them were too strong. RPBE's error is mostly that of NH₃ and two alkanes, which it binds too weakly or not at all. In rev-vdW-DF2, 7 differences between them of over 0.2 eV (0.61 on average) were 25% off, and 100% had the right sign. So rev-vdW-DF2 missed our pass mark (0.2 eV and 25%, with differences under 50% off and 85% right in sign). Trends between faces are barely tested. No measured case had a halogen, a precursor or a large ligand, or was on Mo or a compound.", "That check is of clean faces. Among spectators only two values were checked, water's binding among O on Ru and CO's barrier to burning among O on Rh (with 0.44 of a layer, against the measured 0.5), and the mean absolute error was 0.18 eV (20% of the mean size) in rev-vdW-DF2, 0.33 (37%) in r²SCAN+rVV10, 0.18 (21%) in optB88-vdW and 0.27 (30%) in RPBE. These are too few for a pass.", "A lower arrangement may exist. A fragment that is no step's reactant has seldom had such a start.", "Of 161 random states and tops on covered faces, a search twice as long from another seed found one lower by over 0.1 eV for 29 (18%), by 1.12 eV at most, and only a higher one for 25. It found one for 1 of the 2 that had none.", "In 14 random cases with no spin in the narrower cells, VASP's r²SCAN+rVV10 gave the saddles' heights over their two ends within 0.008 eV of this program's on average (1.0% of their mean size), and 0.04 eV at worst."], "search": "The learned potential PET-MAD relaxed 112 starts, and then 96 changes to the lowest. Another learned potential relaxed the lowest again, with more starts. DFT relaxed 5 of the proposed structures.", "reaction": "5 CH4(g) → cyclo[CCHCHCHCH]* + 8 H2(g)", "its_energy_eV": {"covered": {"rev-vdW-DF2": 5.83, "r²SCAN+rVV10": 6.57, "optB88-vdW": 5.69, "RPBE": 7.17, "range": "1.48 eV, 23% of their mean size (0.88 eV without RPBE)", "signs": "agree"}, "clean": {"rev-vdW-DF2": 5.68, "r²SCAN+rVV10": 6.42, "optB88-vdW": 5.68, "RPBE": 7.32}}, "rise_from_the_clean_face_eV": {"rev-vdW-DF2": 0.14, "r²SCAN+rVV10": 0.15, "optB88-vdW": 0.02, "RPBE": -0.16, "range": "0.31 eV, 264% of their mean size (0.13 eV without RPBE)", "signs": "differ, but only by RPBE's"}, "in_rev-vdW-DF2": {"bonded": "C to 2 Si", "bonded_on_the_clean_face": "C to 2 Ru and 1 Si; C to 1 Ru (×2)", "bonds_to_the_slab_Å": {"C1–Si(l)": [1.94, 1.95]}, "own_bonds_Å": {"C1–C2": 1.49, "C2–H3": 1.09, "C2–C4": 1.36, "C4–H5": 1.09, "C4–C6": 1.44, "C6–H7": 1.09, "C1–C8": 1.49, "C6–C8": 1.37, "C8–H9": 1.09}, "bader_charge_e": -1.29, "bader_charges_e": {"C1": -1.2, "C2": -0.07, "H3": 0.02, "C4": -0.03, "H5": 0.03, "C6": -0.03, "H7": 0.03, "C8": -0.07, "H9": 0.02}, "work_function_eV": {"the_layer_alone": 4.31, "with_it": 4.22}, "wavenumbers_cm-1": "60 88 136 236 250 310 569 653 670 721 804 822 874 894 961 1027 1052 1106 1109 1261 1370 1418 1527 3108 3121 3135 3143", "structure_Å": "C1 0.00 0.00 3.66; C2 0.17 -1.13 4.62; H3 0.18 -2.18 4.35; C4 0.29 -0.62 5.88; H5 0.42 -1.22 6.79; C6 0.22 0.81 5.83; H7 0.31 1.48 6.68; C8 0.04 1.20 4.53; H9 0.00 2.23 4.18; Si(l) -1.43 -0.15 2.33; Si(l) 1.42 0.15 2.34"}, "run_times": ["a search for a fragment's layers with the learned potential PET-MAD (84 atoms): 1,604 s on 16 vCPUs (AMD EPYC).", "anneals by molecular dynamics, and relaxations with a learned potential, and not DFT (78 atoms): 102 s on one shared H100.", "relaxations with a learned potential, and not DFT, 2 runs (78 to 87 atoms): 2 to 17 s each on one shared H100.", "rev-vdW-DF2 relaxation of a slab in our DFT code, 10 runs (78 to 87 atoms): 53 to 140 s each on 16 vCPUs (AMD EPYC, Intel Xeon).", "rev-vdW-DF2 single point on a slab in our DFT code, with a search for lower electronic states, 5 runs (78 to 87 atoms): 32 to 724 s each on 16 vCPUs (AMD EPYC, Intel Xeon).", "a search for a fragment's poses with the learned potential PET-MAD (87 atoms): 579 s on 16 vCPUs (Intel Xeon).", "r²SCAN+rVV10 single point on a slab in our DFT code, with a search for lower electronic states, 2 runs (78 to 87 atoms): 104 to 114 s each on 16 vCPUs (AMD EPYC).", "optB88-vdW single point on a slab in our DFT code, with a search for lower electronic states, 2 runs (78 to 87 atoms): 37 to 81 s each on 16 vCPUs (AMD EPYC, Intel Xeon).", "RPBE single point on a slab in our DFT code, with a search for lower electronic states, 2 runs (78 to 87 atoms): 26 to 34 s each on 16 vCPUs (AMD EPYC).", "rev-vdW-DF2 force constants of an adsorbate by finite differences in our DFT code, 2 runs (87 atoms): 563 to 919 s each on 16 vCPUs (Intel Xeon)."]}